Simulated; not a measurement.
{"material": "amorphous Ta₅₅Hf₂₇Zr₁₀Nb₈ oxide", "nominal_atomic_percent": {"Hf": 8.14, "Nb": 2.41, "O": 69.83, "Ta": 16.59, "Zr": 3.02}, "how_its_cells_were_made": "The learned potential PET-MAD-S 1.6 cooled 6 melts of about 98 atoms (starting temperature 4000 to 4500 K) at 89 to 99 K/ps, with its pressure corrected to DFT's, to 45% of their starting temperature, and then to 300 K in a few ps. VASP, in r²SCAN+rVV10 without spin, then relaxed each glass's atoms and volume at 0 K. Springs kept the hot anions from pairing. So fast a quench leaves more disorder than a real glass has, and the composition may really crystallise or unmix.", "cell": "Number 3 of 6. One cell's values scatter about the glass's.", "atoms_in_the_cell": {"Hf": 8, "Nb": 2, "O": 67, "Ta": 16, "Zr": 3}, "structure": {"method": "A learned potential's quench, last relaxed in r²SCAN+rVV10 by our DFT code.", "cubic_cell_side_angstrom": 10.864, "positions_angstrom": {"Hf": [[4.69, 4.89, 3.13], [3.87, 0.09, 7.27], [2.96, 2.96, 9.65], [9.09, 5.16, 1.25], [7.76, 3.71, 4.96], [1.22, 6.9, 2.09], [7.42, 0.07, 6.13], [10.07, 9.8, 3.31]], "Nb": [[0.18, 1.94, 1.27], [6.18, 3.27, 0.11]], "O": [[3.8, 9.87, 0.6], [8.35, 10.31, 2.16], [3.49, 3.69, 7.78], [7.64, 7.22, 9.73], [3.69, 1.59, 0.24], [0.21, 5.8, 0.75], [9.73, 4.01, 5.2], [1.19, 0.43, 0.36], [10.68, 8.41, 6.76], [6.71, 10.76, 4.31], [7.93, 1.97, 5.95], [2.91, 5.71, 2.81], [7.27, 7.01, 5.35], [5.77, 0.7, 7.06], [9.69, 1.41, 10.72], [6.44, 4.99, 4.07], [5.25, 0.63, 2.1], [10.55, 10.65, 8.36], [4.93, 3.44, 1.7], [5.64, 6.8, 2.52], [2.55, 1.11, 8.75], [0.96, 10.08, 4.5], [2.96, 0.41, 3.31], [8.95, 8.08, 4.06], [8.24, 7.25, 1.59], [6.14, 9.08, 0.89], [7.82, 4.29, 7.06], [9.54, 9.27, 10.54], [4.85, 6.93, 10.67], [9.31, 5.15, 9.92], [5.64, 1.89, 9.45], [7.33, 10.22, 9.98], [4.2, 8.94, 3.09], [10.53, 0.86, 2.65], [2.08, 9.66, 6.94], [3.23, 1.58, 6.1], [7.25, 3.79, 9.39], [7.22, 4.59, 0.92], [7.71, 9.13, 7.07], [8.9, 6.59, 7.35], [0.13, 4.2, 8.0], [0.21, 8.57, 2.24], [7.61, 2.39, 3.37], [9.34, 10.2, 5.38], [5.92, 5.83, 8.32], [1.05, 3.21, 10.36], [6.95, 1.62, 0.72], [5.7, 3.24, 6.08], [0.51, 6.79, 8.99], [3.94, 5.22, 5.1], [1.58, 6.47, 6.49], [2.27, 7.8, 4.24], [1.9, 2.56, 1.97], [9.96, 3.44, 1.57], [0.56, 5.84, 3.73], [8.67, 5.34, 3.25], [1.73, 9.07, 9.45], [4.0, 2.97, 3.87], [4.2, 9.79, 5.64], [8.17, 1.04, 8.2], [2.43, 5.15, 9.67], [1.81, 3.95, 5.42], [0.2, 1.68, 6.33], [3.31, 7.25, 8.21], [4.62, 4.17, 10.14], [2.71, 7.62, 1.05], [4.37, 10.31, 9.14]], "Ta": [[7.45, 6.73, 3.49], [4.27, 5.97, 9.24], [1.5, 7.89, 7.84], [8.81, 8.04, 6.1], [0.47, 5.04, 9.75], [4.46, 8.15, 1.41], [2.94, 9.64, 4.32], [3.62, 1.86, 2.32], [7.08, 0.76, 2.69], [7.84, 5.56, 8.54], [3.84, 3.35, 5.95], [9.18, 0.1, 9.56], [0.21, 3.49, 6.28], [2.1, 5.96, 4.76], [7.89, 8.51, 0.13], [2.5, 10.56, 10.18]], "Zr": [[6.81, 2.51, 7.8], [5.53, 0.13, 10.7], [0.26, 10.52, 6.42]]}}, "density": {"method": "The volume that VASP's r²SCAN+rVV10 gave after the learned potential's quench.", "known_error": "It was 4% from the measured density (root mean square) in 45 oxide glasses and dense films.", "g_per_cm3": 7.58}, "thermal_conductivity": {"method": "Calculated by the harmonic theory of Allen and Feldman, in r²SCAN+rVV10 without spin, by our plane-wave PAW DFT code. That relaxed the cell's atoms again at its volume, to 0.003 eV/Å, and found its force constants by perturbation theory, at 500 eV and Γ. They were interpolated to 4×4×4 wavevectors, with the long-ranged forces of the Born charges. A mode's diffusivity sums its couplings to the others by the heat flux, and we gave that sum's delta function a Gaussian's standard deviation of 1.1 meV, which is four spacings of the lower half of the modes. The modes have Bose–Einstein statistics, and the structure is frozen at every temperature. Anharmonicity, the long free paths of sound waves, any electrons' heat and a film's interfaces are left out.", "known_error": "It usually reads low, and it failed its check on films. For about 55 bulk oxide glasses at room temperature, it gave a median 0.8 of the measured value, and 0.65 to 1.1 for eight in ten. About a quarter of those were measured as diffusivities, which we multiplied by our own heat capacities. For 19 oxide and nitride films the median was 0.8 too, but that range was 0.5 to 1.6, and it predicted the changes between one laboratory's films no better than assuming none. In–Zn and In–Ga–Zn oxides read 0.45 to 0.75, and no oxide of Hf or Zr could be checked. Other temperatures are nearly unchecked, and the cold values can be much lower still, as Si₃N₄'s was at 100 K.", "at_300_k_w_per_m_k": 0.752, "along_x_y_and_z_at_300_k_w_per_m_k": [0.71, 0.739, 0.808], "by_temperature_w_per_m_k": {"100 K": 0.384, "150 K": 0.522, "200 K": 0.624, "250 K": 0.698, "300 K": 0.752, "400 K": 0.824, "500 K": 0.865, "600 K": 0.891}}, "dielectric_response": {"method": "Perturbation theory in r²SCAN+rVV10 by our DFT code, on a shifted 2×2×2 mesh, with the ions' part from the harmonic modes at Γ. One soft mode can dominate that part in a cell.", "known_error": "These weren't themselves checked against measurements. In 356 oxide cells both constants were a median 2% above those of a method in VASP, whose static constant erred by about 25% against measured oxides. That one was 1.6 to 1.8 times too high for five of nine films with much La or Zr, and only 0.4 to 0.6 of the four highest measured constants, those of Nb₂O₅, SrTa₂O₆, LaLuO₃ and a bismuth borate.", "electronic_dielectric_constant": 4.4, "static_dielectric_constant": 19.1, "mean_born_charges_e": {"Hf": 5.29, "Nb": 6.59, "O": -2.53, "Ta": 6.17, "Zr": 5.13}}, "run_times": ["r²SCAN+rVV10 relaxation, perturbation theory with a field and Allen–Feldman sums in our DFT code (96 atoms): 613 s on 16 vCPUs (AMD EPYC)."]}